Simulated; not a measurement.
{"formula": "SrHf4(AsO4)6", "space_group": "R-3", "property": "electronic permittivity and Born charges", "method": {"name": "HSE06 perturbation theory, with the ions held, on the structure from r²SCAN", "program": "dft", "known_error": "In our tests of HSE06 on 19 crystals without moments, the electronic permittivity was typically 2% from the measured one, and at worst 35% too low."}, "notes": ["The indices and the reflectance, at normal incidence, hold well below the gap and above the vibrations, and the polarisability is by Clausius and Mossotti's relation. A single permittivity is a mean over directions, and the single index and the reflectance follow from the mean electronic permittivity. The principal indices are listed lowest first, and the birefringence is their spread.", "Tensors have x along a and y in the plane of a and b, and a Born tensor is that of the atom at its site's listed position, with a row for each direction of the field. An element's sites are numbered in the structure's order.", "The structure's stability wasn't tested in HSE06.", "The values leave out spin–orbit coupling.", "The remaining notes are on the crystal's structure and ground state.", "The gap in r²SCAN is typically 20 to 30% too narrow, by our tests."], "structure": {"cell": {"a": 8.931, "c": 23.975}, "sites": [["Sr", "3a", 0, 0, 0], ["Hf", "6c", 0, 0, 0.1466], ["Hf", "6c", 0, 0, 0.3553], ["As", "18f", 0.0058, 0.2863, 0.748], ["O", "18f", 0.0044, 0.8119, 0.1914], ["O", "18f", 0.0148, 0.182, 0.0866], ["O", "18f", 0.0746, 0.2184, 0.4012], ["O", "18f", 0.0819, 0.2162, 0.6963]], "relaxed_in": "r²SCAN", "starting_structure": "a guess, made by putting other elements into another crystal's structure, and relaxing or resizing it with learned potentials"}, "values": {"electronic_permittivity": 2.85, "refractive_index": 1.69, "principal_refractive_indices": [1.687, 1.687, 1.692], "birefringence": 0.004, "reflectance_below_the_gap": 0.066, "electronic_polarisability_Å3_per_formula_unit": 50.3, "electronic_permittivity_tensor": [[2.85, 0, 0], [0, 2.85, 0], [0, 0, 2.86]], "born_charges_e": [{"site": "Sr", "mean": 2.59, "tensor": [[2.33, -0.07, 0], [0.07, 2.33, 0], [0, 0, 3.12]]}, {"site": "Hf1", "mean": 5.51, "tensor": [[5.24, -0.21, 0], [0.21, 5.24, 0], [0, 0, 6.05]]}, {"site": "Hf2", "mean": 5.48, "tensor": [[5.64, -0.8, 0], [0.8, 5.64, 0], [0, 0, 5.14]]}, {"site": "As", "mean": 3.94, "tensor": [[3.91, 0.15, 0.46], [-0.52, 4.11, -0.12], [0.59, 0.41, 3.79]]}, {"site": "O1", "mean": -2.01, "tensor": [[-1.35, 0.58, -0.66], [0.67, -2.26, 1.18], [-0.73, 1.1, -2.42]]}, {"site": "O2", "mean": -2.09, "tensor": [[-1.93, 1.03, -0.38], [0.96, -2.36, 0.6], [-0.44, 0.73, -1.97]]}, {"site": "O3", "mean": -2.04, "tensor": [[-1.41, 0.79, 0.39], [0.76, -3.14, -1.06], [0.45, -1.09, -1.56]]}, {"site": "O4", "mean": -1.9, "tensor": [[-1.43, 0.46, 0.5], [0.43, -2.17, -0.91], [0.46, -0.92, -2.09]]}]}, "ground_state": {"method": "r²SCAN", "program": "dft", "energy_above_hull_meV_per_atom": 0, "magnetic_order": "none"}, "run_times": {"this_property": ["HSE06 single point (35 atoms, 9 k-points): 44 s on 16 vCPUs (Intel Xeon).", "HSE06 DFPT permittivity and Born charges with their ground state (35 atoms, 9 k-points, further k-points of its own for the field's response): 2.3 min on 32 vCPUs (Intel Xeon).", "Together these used 85 vCPU-minutes."]}}